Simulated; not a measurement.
{"formula": "Ca2LaSbO6", "space_group": "R-3", "property": "orbital make-up of the electronic states", "method": {"name": "r²SCAN, with Löwdin's projections of the states", "program": "our DFT code", "known_error": "In our tests on 61 crystals, our DFT code and VASP agreed within 0.05 eV on a centre and 1 point on a share nine times in ten, but another choice of orbitals often changes a share by 10 to 60% of itself, and typically moves a centre by 0.1 eV, or by 0.3 for an early metal's d and 0.7 for a metal's p."}, "notes": ["Our DFT code projects the states on free atoms' orbitals, made orthogonal by Löwdin's method, and our own script averages over energy, so counts and shares are approximate.", "A shell's centre is the mean energy of the middle 80% of its filled states, over all its element's atoms, and its marks are the means around their 10% and 90% points. Its count includes its share of the bonds, so a formally empty shell has one too.", "What a shell has below the lowest energy that is counted, as in the 2s bands of N, O and F, is left out, so its count can be short.", "Energies are from the valence-band top, and states are counted down to −12 eV, or −17 for Sb 5s. A shell may have gaps between its marks, so its centre is a mean and needn't be a level. Weight in a distant band can pull a mark far out, and the centre too.", "The shares of the highest filled and the lowest empty state are means over any states that are degenerate with them. Those within 0.3 eV can differ, since a flatter band nearby can outweigh that state.", "The rest of the states lies in shells that aren't named, such as most elements' outer s, or in no orbital, as between the atoms. At the lowest empty state it is so large that the named shells are a poor description. Most metals' empty p shells aren't projected on, so their neighbours' counts and shares take in part of that weight.", "The empty d shell of Ca is projected on for the shares, and not for the counts.", "The d shells of Ca and La are wide enough to take in part of the neighbours' states, so their weight in the filled states can be too high.", "The f shell of La is empty in the free atom, so its count is mixed in from other states, and its weight in the filled states depends much on the projection.", "r²SCAN puts the empty f levels of La too low, so their share of the lowest empty states can be too high.", "These states are calculated without spin–orbit coupling, which would split Sb 5p.", "The remaining notes are on the crystal's structure and ground state.", "The gap in r²SCAN is typically 20 to 30% too narrow, by our tests."], "values": {"filled_shells": {"La 5d": {"electrons_per_atom": 1.2, "centre_eV": -2.13, "lower_mark_eV": -4.2, "upper_mark_eV": -0.7}, "La 4f": {"electrons_per_atom": 0.3, "centre_eV": -1.07, "lower_mark_eV": -3.2, "upper_mark_eV": -0.2}, "Sb 5s": {"electrons_per_atom": 0.7, "centre_eV": -6.86, "lower_mark_eV": -8.6, "upper_mark_eV": -6.6}, "Sb 5p": {"electrons_per_atom": 1.1, "centre_eV": -3.7, "lower_mark_eV": -4.1, "upper_mark_eV": -3.1}, "O 2p": {"electrons_per_atom": 5.1, "centre_eV": -1.46, "lower_mark_eV": -3.8, "upper_mark_eV": -0.3}}, "shares_within_0.3_eV_of_the_valence_band_top_percent": {"O 2p": 92, "Ca 3d": 2, "La 4f": 1, "La 5d": 1, "the rest": 3}, "shares_within_0.3_eV_of_the_conduction_band_bottom_percent": {"Sb 5s": 26, "La 5d": 26, "O 2p": 19, "Ca 3d": 10, "La 4f": 4, "the rest": 15}, "shares_of_the_highest_filled_state_percent": {"O 2p": 94, "La 4f": 2, "Ca 3d": 1, "the rest": 3}, "shares_of_the_lowest_empty_state_percent": {"O 2p": 14, "Sb 5s": 12, "the rest": 74}}, "structure": {"cell": {"a": 5.932, "c": 14.24}, "sites": [["Ca", "6c", 0, 0, 0.2784], ["La", "3a", 0, 0, 0], ["Sb", "3b", 0, 0, 0.5], ["O", "18f", 0.0506, 0.4099, 0.2504]], "relaxed_in": "r²SCAN", "starting_structure": "a guess, made by putting other elements into a structure that a learned potential had relaxed, and scaling its cell"}, "ground_state": {"method": "r²SCAN", "program": "our DFT code", "energy_above_hull_meV_per_atom": 83, "magnetic_order": "none"}, "notes_on_the_results": {"notes": ["The remaining notes are on the crystal's structure and ground state.", "The crystal lies 83 meV per atom above another structure of this formula, one from the Materials Project in space group Pc."]}, "run_times": {"this_property": ["Our DFT code, r²SCAN single point with density of states, 2 runs (10 atoms, 5×5×5 k-mesh, 12×12×12 k-mesh for the density of states): 10 s each on 16 vCPUs (AMD EPYC).", "Of these, the runs added for the analysis of the shells (methods run: r²SCAN) used 2.7 vCPU-minutes.", "Of these, the runs added for the analysis of the band edges (methods run: r²SCAN) used 2.7 vCPU-minutes.", "A calculation may also rest on runs that weren't added for it."]}}